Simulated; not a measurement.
{"formula": "NaInTe2", "space_group": "I4/mcm", "property": "the gap in a hybrid whose exact exchange follows the crystal's screening at every distance", "method": {"name": "a range-separated dielectric-dependent hybrid, starting from the crystal as relaxed in r²SCAN+rVV10", "program": "dft", "run_in": "DD-RSH-CAM with spin–orbit coupling", "in_general": "DD-RSH-CAM (Chen et al., 2018, Phys. Rev. Materials 2, 073803) has full exact exchange at short range, and at long range a share 1/ε∞, by r²SCAN. Elements beyond Ni bring spin–orbit coupling, except beside some lanthanides. Zero-point motion is omitted. On 37 semiconductors without O or Cu, at measured cells, its mean error was 0.16 eV, and plain HSE06's 0.22. Many oxides' gaps are 0.5 to 1 eV too wide. The DFT code gives the permittivity, the screening and the levels. Our own scripts fit the range, and find the band edges, taking levels between the k-mesh's points from a like hybrid of shorter range."}, "structure": {"cell": {"a": 8.279, "c": 7.198}, "sites": [["Na", "4a", 0, 0, 0.25], ["In", "4b", 0, 0.5, 0.25], ["Te", "8h", 0.1855, 0.6855, 0]], "relaxed_in": "r²SCAN+rVV10", "starting_structure": "a measured one from the Crystallography Open Database"}, "values": {"band_gap_by_DD-RSH-CAM_in_eV": 1.49, "excess_of_the_least_direct_gap_over_the_band_gap_by_DD-RSH-CAM_in_eV": 0.26, "electronic_permittivity_by_r²SCAN": 8.19, "inverse_range_of_the_screening_in_Å⁻¹": 1.12}, "notes_on_the_results": {"notes": ["The DFT code calculated the crystal as relaxed in r²SCAN+rVV10, with no atom moved, and made its orbitals self-consistent in the dielectric-dependent hybrid DD-RSH-CAM. Here its share of exact exchange falls from 100% at short range to 12.2% at long range, and the rest is PBE's. The share is half way down when two electrons are 0.43 Å apart.", "The share at long range is the inverse of the electronic permittivity, which by perturbation theory in r²SCAN is 8.19, the mean of the principal values 7.23, 7.23 and 10.09.", "The inverse range, μ = 1.12 Å⁻¹, is fitted to the screening, as calculated at 1026 wavevectors in the random-phase approximation on r²SCAN's bands.", "Band gap in DD-RSH-CAM, with spin–orbit coupling: 1.49 eV, indirect, from a point near k = (0.19, 0.19, 0) to the zone-boundary point k = (1, 0, 0). The least direct gap is 1.75 eV, at the zone-boundary point k = (1, 0, 0). Without the coupling the band gap is 1.59 eV. The change that the coupling makes was found on a coarser k-mesh. Here k is in the reciprocal axes of the conventional cell."]}, "run_times": {"this_calculation": ["r²SCAN DFPT permittivity and Born charges with their ground state (8 atoms, 5×5×5 k-mesh, 5×5×5 k-mesh for the density and further k-points of its own for the field's response): 35 s on 16 vCPUs (AMD EPYC).", "RPA@r²SCAN dielectric matrix at one q-point with its ground state (8 atoms, 3 k-points, 1,029 empty bands, 150 eV screening cutoff): 11 s on 16 vCPUs (AMD EPYC).", "DD-RSH-CAM single point, 2 runs (8 atoms): 20 s (45 k-points) and 44 s (4×4×4 k-mesh) on 16 vCPUs.", "DD-RSH-CAM's screened stand-in single point with band energies, 2 runs (8 atoms): 47 s (4×4×4 k-mesh, bands at 4 k-points) and 1.8 min (45 k-points, bands at 7 k-points) on 16 vCPUs (AMD EPYC).", "r²SCAN+SOC single point with band energies (8 atoms, 45 k-points, with a search for the band edges over many further k-points): 18 s on 16 vCPUs (AMD EPYC).", "DD-RSH-CAM+SOC single point (8 atoms, 45 k-points): 4.2 min on 16 vCPUs (Intel Xeon).", "DD-RSH-CAM's screened stand-in+SOC single point with band energies (8 atoms, 45 k-points, bands at 2 k-points): 4.5 min on 16 vCPUs (AMD EPYC).", "Together these used 3.6 vCPU-hours."]}}